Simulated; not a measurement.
{"formula": "SrSc2O4", "space_group": "Fd-3m", "property": "Bader charges", "method": {"name": "r²SCAN, with Bader's analysis of the density", "program": "our DFT code", "known_error": "In our tests on over 100 crystals, our DFT code's and VASP's mean charges of an element differed by 0.01 e in the median, and by about 0.3 e at most, in perchlorates, where our DFT code's match a calculation with all the electrons."}, "notes": ["A Bader charge is not an oxidation state: in a salt it's usually smaller, and in an alloy it also counts how the atoms share the space.", "Our own script averages the atoms' charges, and gives any maximum of the density on a bond between two like atoms of a non-metal or metalloid to those atoms.", "The remaining notes are on the crystal's structure and ground state.", "The gap in r²SCAN is typically 20 to 30% too narrow, by our tests."], "caution": "The crystal's structure or ground state is in some doubt; see the notes after the results.", "values": {"mean_charges_e": {"Sr": 1.57, "Sc": 2.09, "O": -1.44}, "mean_basin_volumes_Å3": {"Sr": 18.6, "Sc": 8.7, "O": 15.8}}, "structure": {"origin_choice": 2, "cell": {"a": 9.255}, "sites": [["Sr", "8a", 0.125, 0.125, 0.125], ["Sc", "16d", 0.5, 0.5, 0.5], ["O", "32e", 0.2701, 0.2701, 0.2701]], "relaxed_in": "r²SCAN", "starting_structure": "a calculated one from the Materials Project"}, "ground_state": {"method": "r²SCAN", "program": "our DFT code", "energy_above_hull_meV_per_atom": 63, "magnetic_order": "none"}, "notes_on_the_results": {"notes": ["The remaining notes are on the crystal's structure and ground state.", "The crystal lies 63 meV per atom above another structure of this formula, one from the Materials Project in space group Pnma."]}, "run_times": {"this_property": ["Our DFT code, r²SCAN single point with Bader charges (14 atoms, 6×6×6 k-mesh): 10 s on 4 vCPUs (AMD EPYC)."]}}